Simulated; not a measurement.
{"formula": "Zr2N", "space_group": "I4_1/amd", "property": "phonon-limited electrical resistivity", "method": {"name": "Harmonic phonons and their coupling to the electrons by linear response in r²SCAN, without spin–orbit coupling, and then the Boltzmann equation, whose result our own script scales to the converged plasma energy", "program": "dft", "known_error": "In our tests it gave 0.35 to 1.6 times the measured resistivities of 37 compounds, and typically 0.85 times."}, "notes": ["The mesh of phonons stands for a supercell 13 Å wide. The electrons' smearing of 0.4 eV, with which the phonons were calculated, can hide a weak charge-density wave. For the sums over the Fermi surface, the phonons and their coupling were interpolated onto a much denser mesh.", "The resistivity that is given without an axis is the inverse of the conductivity's mean over directions, the mean free path is a mean too, and the plasma energy a root mean square.", "In our tests on 20 superconductors, λ in r²SCAN was typically 1.5 times the value inferred from experiment."], "caution": "Some of these results are doubtful; see the notes after them.", "values": {"resistivity_300K_microohm_cm": 46, "resistivity_by_axis_300K_microohm_cm": {"a": 47, "c": 44}, "resistivity_rise_300K_percent_per_K": 0.4, "resistivity_77K_microohm_cm": 5.9, "resistivity_of_8nm_wire_along_best_of_three_axes_300K_microohm_cm": 67, "current_weighted_mean_free_path_300K_nm": 4.9, "drude_lifetime_300K_fs": 10, "electronic_thermal_conductivity_by_wiedemann_franz_300K_W_per_m_K": 16, "plasma_energy_eV": 3.3, "plasma_energy_by_axis_eV": {"a": 3.2, "c": 3.3}, "root_mean_square_fermi_speed_1e6_m_per_s": 0.38, "states_of_both_spins_at_fermi_level_per_eV_per_atom": 0.45, "electron_phonon_coupling_lambda": 0.48, "transport_electron_phonon_coupling": 0.52, "phonon_energy_below_which_half_of_the_transport_coupling_lies_meV": 21, "phonon_energy_below_which_half_of_the_resistivity_at_77K_lies_meV": 15}, "structure": {"origin_choice": 2, "cell": {"a": 4.522, "c": 9.634}, "sites": [["Zr", "8e", 0, 0.25, 0.1075], ["N", "4a", 0, 0.75, 0.125]], "relaxed_in": "r²SCAN", "starting_structure": "a calculated one from the Alexandria database"}, "ground_state": {"method": "r²SCAN", "program": "dft", "energy_above_hull_meV_per_atom": 5, "magnetic_order": "none"}, "notes_on_the_results": {"notes": ["The density of states is averaged over much less than 0.1 eV, and a mean over that range differs from it.", "In μΩ cm, the resistivity is 1207 times the transport coupling, λ_tr, over the square of the plasma energy in eV, times 0.89 for how fully 300 K excites the phonons, and times 0.89 for the rest: the current favours the states that scatter least, and the bands change within kT of the Fermi level. The rise with temperature and the value at 77 K are by Ziman's formula, which at 77 K lay 10 to 80% above the full Boltzmann equation in our tests.", "The wire is a square one along c, the best of three directions at right angles, whose walls scatter every electron diffusely. Wires in other directions may differ: in our two tests on cubic metals, they gave up to 7% more in NiAl, and about twice as much in ReO₃.", "The mean free path isn't scaled to the converged plasma energy, and its convergence with the mesh for the Fermi surface wasn't checked. With an eighth of the points on the mesh for the Fermi surface, the resistivity comes out within 1%, and the wire's differs by 1%. The density of states on the mesh for the Fermi surface is 3% above the converged one, so λ is probably about as much too high. The figure that is given for the states at the Fermi level is the converged one, and not the mesh's. The phonons' own mesh wasn't refined. At q = (0.5, 0, 0.5) in the reciprocal axes of the cell that is given, where a distortion would double the primitive cell, the phonons are merely interpolated, so an instability there could be missed.", "The remaining notes are on the crystal's structure and ground state.", "The crystal lies 5 meV per atom above another structure of this formula, one from the Materials Project in space group P4_2/mnm."]}, "run_times": {"this_property": ["r²SCAN single point, 2 runs (6 atoms): 8 s (5×5×5 k-mesh) and 17 s (864 k-points) on 4 vCPUs (Intel Xeon).", "r²SCAN relaxation (6 atoms, 400 k-points, 4 steps): 15 s on 4 vCPUs (Intel Xeon).", "r²SCAN DFPT electron–phonon coupling with its ground state, Boltzmann resistivity and Eliashberg equations (6 atoms, 432 k-points, 16-point q-mesh, 8,192-point fine k- and q-mesh): 94 min on 16 vCPUs (Intel Xeon).", "Together these used 25 vCPU-hours."]}}